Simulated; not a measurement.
{"film": "amorphous InGaZnO₄ (cooled at 3 K/ps)", "defect": "an added O₂ molecule", "series": "O₂ molecules in amorphous InGaZnO₄ (cooled at 3 K/ps), from site to site", "method": "Plane-wave PAW DFT in our DFT code, at the one k-point (¼, ¼, ¼) and at the film's own fixed lattice. r²SCAN found the structures, with the middle of a smooth cutoff at 330 eV in the searches and then at 540 eV. HSE06, DD-PBE0 and HISS are single points at those structures, at 510 eV. DD-PBE0 has 1/ε∞ = 0.275 of exact exchange, by the film's calculated ε∞, and HISS is a double range-separated hybrid. An even number of electrons was relaxed without spin, and then tested for a lower magnetic state in r²SCAN, but not in the hybrids. \"HSE06, relaxed\" is no single point, but has each structure converged again in HSE06. At each charge DFT relaxed starting structures about the site. Where a first round of those gave a form of the wanted sort, with an even number of electrons, a learned potential proposed more. The lowest form of that sort was taken, which needn't be the lowest in the cell. Where hops were searched, it then settled, step by step, into any lower minimum that it reaches with its charge kept, either over less than 0.2 eV or, if that minimum is no hop away, by a way no higher than its lowest hop. The film wasn't annealed about it. The two added O stay bonded: as a molecule at 0, a superoxide at −1 and a peroxide at −2. Unlike other even forms, the molecule was relaxed with spin, as a triplet, and has to keep at least 1.4 of its spin of 2 on its own atoms. Two separate added O may lie lower, and so may the charge −4, as two oxide ions. The first starts lay within about 3.5 Å of the chosen O, and were followed wherever they relaxed to. No dispersion correction was added, which would lower a molecule's energy in the film. Its turning and rattling are treated as harmonic vibrations, which is crude in a wide void. A formation energy has the Fermi level at the same method's conduction edge, counts O from ½O₂ at rest, and has Kumagai and Oba's correction for a charge's images. A level (q/q′) is the Fermi level at which those charges' lowest forms tie. Unless they say otherwise, levels are counted from the same method's conduction edge in the perfect cell, with its atoms at rest, so a positive one is in the band. The valence edge is that cell's highest filled level, and a level under it means that the holes would rather be in the band. Two charges' forms may lie at different places, and what is calculated from both then includes the energy of that move. The edges are from a 2×2×2 mesh through Γ. Electrons that spread over more than a quarter of the atoms are the band's, and give no value. Atoms' charges and spins, lengths and harmonic wavenumbers are r²SCAN's, the last with all but the defect's own atoms held. A free energy adds the ideal gases, those atoms' modes and an O₂'s spin states, less the chosen O's three modes for each O of the film that those atoms include or replace, and no other change in the film's vibrations or edges. To see whether the glass itself had relaxed, each of r²SCAN's forms was undone and relaxed, which can miss a gain. A form one hop away wasn't, and may include one. It's the end of a hop that was recorded, and others may end lower. In, Ga and Zn count as bonded to O, F or N within 2.65, 2.35 and 2.5 Å, and to Cl within 0.35 more. Two anions are bonded within 2.1 Å, or 2.3 with Cl. A metal's count of O leaves out an added O₂. Its bond to O is broken or made if it passes that length by 0.15 Å on both sides. Coordinates are in Å from the middle of the defect's anions, or from the O that has most of a lone hole, as are a form's distances to the chosen site and to other forms. The film's change leaves out any atom that is added or taken out, with its bonds.", "film's_making": "The film is modelled by 8 cubic, periodic and stoichiometric cells of 168 atoms, with no surface and no hydrogen of their own. A learned potential cooled each from a melt, at 3 K/ps from 1,900 to 700 K, at no pressure. r²SCAN relaxed the cells to zero pressure, though a cube keeps a shear stress of about 1 GPa, and aged them: it put a vacancy (neutral, and +2) or a proton at each O, or a hydride beside each metal atom, relaxed, undid that and relaxed again, and kept any form that was over 0.04 eV lower with no O–O or metal–metal bond. A wider search can still find lower ones. A sputtered or ALD film isn't made so, and its structure may differ.", "known_errors": "At 30 sites of ten such defects in three compositions, r²SCAN's search was repeated with up to twice the starts and other random shakes. Of their 55 forms, 51 kept their energy within 0.05 eV. The other four differed by 0.3 to 0.5 eV (20 to 35% of r²SCAN's mean gap), two each way, so a search can miss a lower form. In cells four times as large, relaxed again in r²SCAN at the lower cutoff and with no new search, 55 formation energies moved by 0.13 eV, and 39 levels by 0.12 (root mean squares; both about 9% of that gap). Those of charged added O, of two holes and of two trapped electrons moved by up to 0.5. At the same structures, 16 r²SCAN levels differed in VASP by 0.04 eV, and 47 formation energies by 0.08 (root mean squares; 3 and 6% of that gap). From each method's conduction edge, 27 two-electron levels of added O, and of N, F or Cl in an O's place, lay on average 0.60 eV higher in r²SCAN than in the RPA with G₀W₀'s edge, and 0.42 higher in HSE06 (20 and 14% of G₀W₀'s gap). DD-PBE0's and HISS's differed from the RPA's by 2 and 4% of it (root mean squares).", "lab_check": "No energy or level of this defect in an amorphous film was compared with a measurement, so those and their trends with composition are unchecked. We found no sound measured energy of a peroxide of In, Ga or Zn. In crystals, the enthalpies of making Li₂O₂, SrO₂ and BaO₂ from their metals' oxides and O₂ were compared with measured ones, at 298 K and with r²SCAN's harmonic modes. HSE06's were too high by 0.29 eV for each added O (a root mean square; 49% of their size), which misses our bar of 0.2 eV, DD-PBE0's by 49%, HISS's by 41% and r²SCAN's by 27%. HSE06's changes between metals were off by 17% of the measured changes, within our bar of 50%. HSE06's gap of amorphous InGaZnO₄ is 21% under measured ones, and DD-PBE0's and HISS's are 8 to 9% over.", "cell": {"atoms": "In24 Ga24 Zn24 O96", "side_Å": 12.9, "film's_density_g/cm³": 5.88}, "site": "cell 7, site 129, an O that was chosen beside its cell's widest void", "cell's_gap_eV": {"r²SCAN": 1.55, "HSE06": 2.64, "DD-PBE0": 3.58, "HISS": 3.56, "HSE06, relaxed": 2.7}, "calculated_static_permittivity_in_the_correction": 12.8, "charges": [{"charge": "0", "starting_structures": "28, of which 5 shared their charge with a band, or had another spin on the molecule", "it_is": "a triplet O₂ molecule", "bonds": ["O–O at 1.208 Å"], "its_anions": [{"atom": "O", "its_metals_(and_how_many_O_each_has)": "none", "Bader_charge_e": -0.02, "spin": 0.95}, {"atom": "O", "its_metals_(and_how_many_O_each_has)": "none", "Bader_charge_e": -0.1, "spin": 0.86}], "from_the_chosen_site_Å": 2.33, "film's_change": {"furthest_move": "O by 0.28 Å", "bonds_made": "1 Zn–O"}, "atoms_within_3.5_Å_xyz": "O 0.24 0.50 0.24; O -0.24 -0.50 -0.24; O 2.51 -0.33 -0.38; O -1.15 2.28 -0.99; O 0.32 -0.86 2.62; O -2.60 0.08 0.97; Zn -1.93 1.97 0.77; Ga 1.89 -1.90 -1.09; O 0.04 0.47 -3.01; Ga -1.55 1.18 -2.41; In -1.49 -1.65 2.16; O 0.39 -2.18 -2.21; O -0.55 2.11 2.25; Ga 0.56 0.87 2.99; O 1.18 -3.08 0.15; O -2.63 -0.29 -2.01; O -2.16 -2.53 0.22; O 2.02 2.64 -0.64; Ga -3.22 -1.01 -0.40; Ga 3.26 0.18 1.22", "its_own_atoms'_wavenumbers_cm⁻¹": [1557, 240, 227, 185, 144, 131], "formation_energy_eV": {"r²SCAN": 0.79, "HSE06": 1.22, "DD-PBE0": 1.19, "HISS": 1.11, "HSE06, relaxed": 1.22}, "to_add_for_a_free_energy_eV": {"against": "0.2 bar of O₂", "100 °C": 0.66, "250 °C": 0.91}}, {"charge": "−1", "starting_structures": "14", "it_is": "a superoxide ion", "bonds": ["O–O at 1.342 Å"], "its_anions": [{"atom": "O", "its_metals_(and_how_many_O_each_has)": "Zn at 2.15 Å (4 O)", "Bader_charge_e": -0.46, "spin": 0.36}, {"atom": "O", "its_metals_(and_how_many_O_each_has)": "Ga at 2.00 Å (4 O)", "Bader_charge_e": -0.39, "spin": 0.48}], "from_the_chosen_site_Å": 3.44, "film's_change": {"furthest_move": "O by 0.70 Å", "move_over_0.5_Å": "2 O"}, "atoms_within_3.5_Å_xyz": "O 0.07 0.12 0.66; O -0.07 -0.12 -0.66; Ga 0.85 1.30 -1.72; Zn -1.19 -1.46 1.38; O 0.43 -2.52 0.09; O -2.26 0.81 -1.06; Zn 1.96 -1.67 -0.74; O 0.13 2.63 -0.55; O 2.35 0.19 -1.54; Ga -1.76 2.24 -0.15; Ga 0.63 2.44 1.43; O 0.52 1.23 2.95; O -1.34 2.50 1.63; O -2.30 -0.19 2.37; O -2.65 -2.04 0.08; Zn 3.26 0.76 0.28; O 0.02 0.96 -3.34", "its_own_atoms'_wavenumbers_cm⁻¹": [1092, 475, 328, 264, 226, 175], "highest_filled_Kohn–Sham_level,_where_it's_over_the_valence_edge_and_lies_at_the_defect,_from_the_conduction_edge_eV": {"r²SCAN": -0.94, "HSE06": -2.19, "DD-PBE0": -3.15, "HISS": -3.21, "HSE06, relaxed": -2.05}, "formation_energy_eV": {"r²SCAN": 0.52, "HSE06": 0.82, "DD-PBE0": 0.4, "HISS": 0.31, "HSE06, relaxed": 0.75}, "of_which_the_images'_correction_in_r²SCAN_eV": 0.11, "to_add_for_a_free_energy_eV": {"against": "0.2 bar of O₂", "100 °C": 0.72}}, {"charge": "−2", "starting_structures": "40", "it_is": "a peroxide ion", "bonds": ["O–O at 1.481 Å"], "its_anions": [{"atom": "O", "its_metals_(and_how_many_O_each_has)": "Ga at 1.98 Å (4 O), Zn at 2.28 Å (4 O)", "Bader_charge_e": -0.69}, {"atom": "O", "its_metals_(and_how_many_O_each_has)": "Ga at 1.92 Å (3 O), In at 2.24 Å (5 O)", "Bader_charge_e": -0.73}], "from_the_chosen_site_Å": 2.87, "film's_change": {"furthest_move": "O by 2.52 Å", "move_over_0.5_Å": "2 O, 1 Ga and 1 Zn", "bonds_broken": "1 Ga–O and 1 Zn–O", "bonds_made": "2 Zn–O"}, "its_own_atoms'_wavenumbers_cm⁻¹": [888, 462, 438, 360, 253, 199], "highest_filled_Kohn–Sham_level,_where_it's_over_the_valence_edge_and_lies_at_the_defect,_from_the_conduction_edge_eV": {"HSE06, relaxed": -2.02}, "formation_energy_eV": {"r²SCAN": 0.0, "HSE06": 0.08, "DD-PBE0": -0.75, "HISS": -0.88, "HSE06, relaxed": -0.03}, "of_which_the_images'_correction_in_r²SCAN_eV": 0.39, "to_add_for_a_free_energy_eV": {"against": "0.2 bar of O₂", "100 °C": 0.76}}], "between_the_charges'_forms_in_r²SCAN_Å": {"0 and −1": 4.0, "0 and −2": 2.6, "−1 and −2": 1.5}, "levels_from_the_conduction_edge_eV": {"(0/−2)": {"r²SCAN": -0.4, "HSE06": -0.57, "DD-PBE0": -0.97, "HISS": -1.0, "HSE06, relaxed": -0.62}, "(0/−1)": {"r²SCAN": -0.27, "HSE06": -0.4, "DD-PBE0": -0.79, "HISS": -0.79, "HSE06, relaxed": -0.47}, "(−1/−2)": {"r²SCAN": -0.52, "HSE06": -0.75, "DD-PBE0": -1.15, "HISS": -1.2, "HSE06, relaxed": -0.78}}, "correlation_energy_U,_the_second_electron's_level_less_the_first's_eV": {"r²SCAN": -0.25, "HSE06": -0.35, "DD-PBE0": -0.35, "HISS": -0.4, "HSE06, relaxed": -0.31}, "stablest_of_these_charges_at_the_conduction_edge,_before_any_hop": {"r²SCAN": "−2", "HSE06": "−2", "DD-PBE0": "−2", "HISS": "−2", "HSE06, relaxed": "−2"}, "those_methods_agree_on_it": true, "repeats": [{"method": "r²SCAN in VASP 6.6.1, with its usual PAW potentials (In_d, Ga_d, Zn and O), at 600 eV and at the same k-point and structures. Where a filled level lies within 0.5 eV of the conduction edge, the lower of a singlet and a triplet is taken. A charged cell's PBEsol start warns of BRMIX, as it begins from neutral atoms. The gases, the alignment, the gap and the edge are VASP's own, the last two from a run at Γ alone.", "cell's_gap_eV": 1.52, "formation_energy_by_charge_eV": {"−2": -0.14}}], "note_on_the_runs": "A run of rough relaxations has up to four, with the time of all and the steps of the longest.", "run_times": ["rough r²SCAN relaxations of a search, in our DFT code, 8 runs (168 to 170 atoms): 84 to 1,882 s each on 8 vCPUs (AMD EPYC, Intel Xeon).", "rough r²SCAN relaxations of a search, in our DFT code, 28 runs (168 to 170 atoms): 84 to 1,835 s each on 4 vCPUs (AMD EPYC, Intel Xeon).", "relaxations with a learned potential, and not DFT, 2 runs (170 atoms): 6 to 9 s each on one shared H100.", "r²SCAN relaxation and single point, in our DFT code (170 atoms): 1,560 s on 16 vCPUs (Intel Xeon).", "single points in HSE06, DD-PBE0, HISS, with the search for lower states, in our DFT code, 3 runs (170 atoms): 76 to 128 s each on one H100.", "HSE06 relaxation and single point, in our DFT code, 3 runs (170 atoms): 38 to 58 s each on one H100.", "r²SCAN force constants by finite differences, in our DFT code, 4 runs (168 to 170 atoms): 297 to 1,458 s each on 8 vCPUs (Intel Xeon).", "r²SCAN relaxation and single point, in our DFT code, 3 runs (168 to 170 atoms): 175 to 956 s each on 8 vCPUs (AMD EPYC, Intel Xeon).", "the molecule O₂ in each method, in our DFT code (2 atoms): 256 s on 8 vCPUs (AMD EPYC).", "single points in HSE06, DD-PBE0, HISS, with the search for lower states, in our DFT code (168 atoms): 48 s on one H200.", "HSE06 relaxation and single point, in our DFT code (168 atoms): 33 s on one H200.", "single points in r²SCAN, HSE06, DD-PBE0, HISS, with the search for lower states, in our DFT code (168 atoms): 124 s on one H200.", "single points in HSE06, with the search for lower states, in our DFT code (168 atoms): 36 s on one H200."]}